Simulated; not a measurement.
{"title": "Selective deposition: MoCl₅ [molybdenum pentachloride] on a layer of the inhibitor Hacac [acetylacetone (enol)] on amorphous HfO₂ with 6.7 OH per nm²", "layer": {"each_molecule_binds_by": "Hacac + OH* → C₅H₇O₂* + H₂O", "molecules_in_the_full_cell": 4, "molecules_per_nm2": 3.3, "note": "The layer is taken as given here, whether or not it would form and last at a process's temperature."}, "notation": "A star marks what is bound to the surface, and an inhibitor's group is written as its formula in square brackets.", "series": [{"series": "Selective deposition: MoCl₅ [molybdenum pentachloride] on a layer of Hacac [acetylacetone (enol)] on each surface", "what_changes": "the surface"}, {"series": "Selective deposition: each precursor on a layer of Hacac [acetylacetone (enol)] on amorphous HfO₂ with 6.7 OH per nm²", "what_changes": "the precursor"}, {"series": "Selective deposition: MoCl₅ [molybdenum pentachloride] on a layer of each inhibitor on amorphous HfO₂ with 6.7 OH per nm²", "what_changes": "the inhibitor"}], "method": {"slab": "The slab was cut from a glass that the learned potential PET-MAD-S 1.6 quenched from the melt, and that r²SCAN+rVV10 relaxed to zero stress. Its lower part is held, and carries three split water molecules. That potential placed the water, and annealed the slab, and r²SCAN+rVV10 then chose among several forms. Learned potentials proposed the layer's packing. For this record DFT relaxed all but the 49 held atoms of the slab's 153 (Hf₂₈C₂₀H₃₈O₆₇), in a periodic cell of 11.05 by 10.82 Å at 92° (1.19 nm²) that is 32.5 Å high. Those atoms and that height are the full layer's.", "dft": "Plane-wave PAW DFT, with a cutoff of 540 eV (around which the plane waves fade out), the Γ point alone, Gaussian smearing of 0.01 eV and a dipole correction. Each gas is one molecule in a box, at the same cutoff. Structures were converged on r²SCAN+rVV10's own forces, to 0.05 eV/Å, or at worst 0.1, unless a doubt says otherwise, by our optimiser, in which a learned potential only chooses the next point. Each energy is then a single point with a search for lower electronic states, magnetic ones included. The values in HSE06-D3(BJ), optB88-vdW and rev-vdW-DF2 are such single points on r²SCAN+rVV10's structures, and not those methods' own minima or saddles.", "search": "The structures were proposed by the potential PET-MAD (PET-MAD-S 1.6, learned from r²SCAN without spin), with D3(BJ) added. For binding, the whole precursor was dropped on the layer from up to 32 starts, and the lowest were briefly annealed with the layer. A reaction's own start counts as bound too, unless the potential's way in to it has a hump that would hinder it. A lower start behind such a hump is noted, or listed as a reaction if it binds by over 1.8 eV. Each search's energies count from the lowest, in DFT, of a few forms of the layer alone, among them any lower one that it had itself made. These reactions were searched, unless a note says otherwise: the sort that is fastest on the clean face and up to two others, at the roomiest places that the layer leaves, and the likeliest of a few sorts of attack on the inhibitor. For each, the precursor was lowered into the layer from up to 32 starts, held with its bonds half made, and annealed. The lowest structures were climbed to saddles, or scanned along those bonds. Where the top was low, the precursor was also drawn back out by stages, to look for a higher point on its way in. DFT then converged the best path's top and its products, but didn't follow the path between them. A saddle has a negative curvature in DFT along the reacting bonds, and may have soft unstable motions besides. Where none was reached, the top is a structure that springs held, without the springs' energy, which can lie above or below the true saddle. Where the way in has a top too, the values are for the one whose free energy at 500 K is estimated to be higher, and each rate takes whichever is higher by its own method and temperature. One search or more was repeated with springs that keep the face's reacting atoms or the attacked inhibitor in place, as its first path had strayed. That can also bar a real path, such as one that pulls an atom out of the face. Where DFT's top came out low enough for the way in to matter, that way was searched again, and its hump is given if DFT has it over 0.1 eV above the top. A second learned potential also annealed some of the best structures, and its structure is used where DFT found that clearly lower. A lower pose or path, or another reaction altogether, may exist.", "states": "All of these are r²SCAN+rVV10's, unless a key names another method. An atom's number is its place in the cell, and a bonded neighbour is any atom within about 1.3 times the sum of the covalent radii, which at a saddle can be a mere contact. Energies count from the surface before the step, with any arriving gas far away. Atoms' moments are Hirshfeld's. A slab's gap and edges are those of the whole thin slab at its k-points, surface states and underside included, so they aren't the material's own. The dipole is the whole cell's, and is positive where its positive end is on top. The room above a site is the mean distance to the inhibitors' nearest heavy atom from points 1.5, 3 and 4.5 Å above it, each counted up to 6 Å. Positions are those of the precursor and the atoms that hold it, with the vacuum along +z.", "rates": "Rates are by transition-state theory, from each named method's energies on r²SCAN+rVV10's structures, with a value for each temperature. The spread is the range of the methods' logarithms. rev-vdW-DF2 and optB88-vdW are close kin, so their agreement shows little. Gases are ideal, with their translation, rigid rotation, symmetry number and spin. Calculated vibrations are r²SCAN+rVV10's harmonic ones, of the whole molecule and of the surface's light atoms that it engages. A small imaginary one counts as real, and any under 50 cm⁻¹ is raised to that. Vibrations from the clean face are r²SCAN+rVV10's harmonic ones for the same sort of state without the inhibitor, so they leave out any entropy that crowding takes. Estimated vibrations come from a rule of ours, which turns a gas's rigid motions into soft vibrations and is fitted to calculated ones, so their prefactors are only typical ones. On 919 calculated states, most of them outside that fit, it misses the free energy's thermal part by 12% on average (about 13-fold in a rate at 280 °C), and by far more with bulky ligands, so it's shifted to match a like calculated state where there is one. Every site is taken to cover 0.2 nm², to match the calculated one, to ignore its neighbours and to trap each molecule that strikes it while it's empty. Desorption follows from that by detailed balance. “At once” marks a constant over kT/h, about 10¹³ s⁻¹, where this theory fails and no spread is given. A reaction's rate is how fast an unreacted site is converted for good, if that were its only reaction. A product can fall back until its by-product leaves, or until a further step uses it up, which is assumed to take a second. Only the time that a site spends unreacted is counted, so a rate can exceed that step's. The rate includes the wait for a molecule, so it can't exceed the collisions, and methods that all reach that limit may still differ on the barrier. Tunnelling, other conformers and a weakly bound molecule's free gliding are left out, so the spread isn't the whole error. These are single steps on an ideal face, and not rates of growth."}, "known_errors": ["This method's transition states missed our check against measurements: r²SCAN+rVV10 put 18 of 19, mostly of small molecules on silicon and metals, lower against the gas than experiments do, and was off by 0.38 eV on average (76% of their mean size, or 3.7 decades in a rate at 250 °C), and rev-vdW-DF2 by 0.30 eV (59%). A second check judged r²SCAN+rVV10's mean errors by pass marks that we fixed beforehand. Its measurements are mostly of small molecules, and its desorptions mostly of weakly bound ones, near 200 K. The 55 free-energy barriers to desorption from metals were 22% off, mostly too high, which passes, but is no better than guessing one value for all (rev-vdW-DF2 was 30% off, mostly too low, and misses). Without Au and Ag r²SCAN+rVV10's error is 32%, which would miss. The 31 on bare oxides and graphite were 18% off, which passes (rev-vdW-DF2 was 29% off, and misses). The 20 prefactors of desorption were 1.5 decades off, mostly too high, which only just passes, but is no better than guessing one value for all. The 16 free-energy barriers to a first reaction on metals were 26% off, mostly too low, which misses (rev-vdW-DF2 was 26% off, mostly too low, and misses). The 14 free-energy barriers to a layer's decomposition on metals were 51% off, mostly too high, which misses, and is no better than guessing one value for all (rev-vdW-DF2 was 50% off, and misses). The worst was four times too high, in a perfect layer that left its fragments no free site, and 3 more layers gave no value. The 10 chances that a precursor reacts at a collision were 4.2 decades off, too high in 8, which misses, and is no better than guessing one value for all (rev-vdW-DF2 was 4.0 decades off, too high in 8, and misses). About half of those references are our estimates from the dose that saturates a face, whereas the calculation is for its best site. The 12 chances that H₂ or CH₄ reacts at a collision with a metal were 1.6 decades off, too high in 12, which passes (rev-vdW-DF2 was 1.0 decades off, too high in 10, and passes). The 43 full layers' densities were 27% off, which misses. On metals the outcome was right for 42 of 43 molecules that react on heating, and 18 of 27 that leave whole, which misses. Another 5 of its slowest cases hadn't ended. No rate was checked for a precursor of Mo, Ru or Hf, on a native oxide, or for any precursor on a layer.", "The layer is one packing in a small periodic cell, on an ideal slab, and a missing molecule repeats in every cell. A real layer has a range of gaps, and boundaries and dirt, and can spread aside to make room. A co-reactant can also change it, as by hydrolysing a silane's remaining ligands. So these numbers don't say whether a real film grows. No barrier in a layer has been checked against a measurement.", "Forty cases on layers were searched again, from another seed and with twice the effort. In r²SCAN+rVV10, 76 bound states moved by 0.06 eV on average (5% of the binding), and three were lower by 0.2 to 0.9 eV. 126 reactions' tops moved by 0.15 eV (13% of their mean distance from the gas's level): 12 were lower by 0.2 to 1.3 eV, and 14 higher by 0.2 to 1.0. So the fastest rate at 250 °C moved over a hundredfold on 17 of 75 faces. Both searches share their potentials and their rules for sites, and can miss the same path.", "Outside the rates, energies are electronic ones, extrapolated to no smearing, with no zero-point, thermal or entropy terms and no spin–orbit coupling. They hold for this slab and coverage, and the slab's size wasn't varied for this case.", "These are calculated steps on ideal slabs, and no forecast of whether or where a film grows, even where the methods agree. A rule that we built on such steps called 22 of 50 published cases of selective deposition rightly (44%), where always saying “no selectivity” gets 25."], "doubts": ["This is one patch of 1.2 nm² of one glass, whose sites differ from each other and from other patches'."], "on_the_full_layer": {"the_layer_alone": {"room_above_the_roomiest_site_Å": 3.3, "gap_eV": {"r²SCAN+rVV10": 2.52, "HSE06-D3(BJ)": 3.54}, "band_edges_from_the_vacuum_eV": {"r²SCAN+rVV10": {"highest_filled": -4.26, "lowest_empty": -1.74}, "HSE06-D3(BJ)": {"highest_filled": -4.87, "lowest_empty": -1.33}}, "dipole_e_Å": 1.54}, "binding": {"doubts": ["Some of these results are doubtful; see the notes after them."], "value": {"quantity": "adsorption energy of the whole precursor, which is negative where it binds", "eV": {"r²SCAN+rVV10": -0.96, "HSE06-D3(BJ)": -0.88, "optB88-vdW": -1.11, "rev-vdW-DF2": -0.84}, "agreement": "The slab's 4 methods with dispersion agree on the sign, and span 0.27 eV, or 28% of r²SCAN+rVV10's value."}, "held_by": "the charge that it has traded with the surface, with hydrogen bonding of its Cl to the face's H", "shortest_distances_Å": {"its Cl to the face's H": 2.39}, "height_of_its_Mo_above_the_undisturbed_layer's_highest_heavy_atom_Å": 1.5, "bader_charge_of_the_bound_molecule_e": -0.45, "notes": ["HSE06-D3(BJ)'s values are less sure, since the program warned of the bound precursor (gap may close, unstable filling)."], "notes_on_the_results": {"doubts": ["The bound precursor is partly or wholly an ion, with no bond to the face or the layer. Such ions repel, so this binding holds only for about one to a cell, and doesn't show that they would fill the sites.", "r²SCAN+rVV10 gives the bound precursor a moment that doesn't fit its count of electrons, so part of an electron has probably moved between the precursor and the face."]}}, "reactions": [{"sort": "scission of its Mo–Cl bond", "equation": "MoCl₅ → MoCl₄* + Cl*"}, {"sort": "exchange of its Cl with the face's O–H", "equation": "O–H* + MoCl₅ → O–MoCl₄* + HCl"}, {"sort": "an attack at the O that anchors the inhibitor, with a ligand going to the face's Hf", "equation": "[C₅H₇O₂]* + MoCl₅ → Cl* + [C₅H₇O₂]MoCl₄*", "outcome": "DFT converged a saddle, which in the learned potential leads from the whole precursor to the products. On the way in between the inhibitors, the potential found no hump that lay above both its own top of the reaction and a level 1.1 eV under the gas.", "values": [{"quantity": "energy of the saddle, from the layer and the gas apart", "eV": {"r²SCAN+rVV10": 0.48, "HSE06-D3(BJ)": 0.63, "optB88-vdW": 0.35, "rev-vdW-DF2": 0.72}, "agreement": "The slab's 4 methods with dispersion agree on the sign, and span 0.37 eV, or 77% of r²SCAN+rVV10's value."}, {"quantity": "barrier, from the bound precursor to the saddle", "eV": {"r²SCAN+rVV10": 1.44, "HSE06-D3(BJ)": 1.51, "optB88-vdW": 1.46, "rev-vdW-DF2": 1.56}, "agreement": "The slab's 4 methods with dispersion span 0.12 eV, or 8% of r²SCAN+rVV10's value."}, {"quantity": "reaction energy with all the products on the surface, from the layer and the gas apart", "eV": {"r²SCAN+rVV10": -0.13, "HSE06-D3(BJ)": -0.13, "optB88-vdW": -0.12, "rev-vdW-DF2": 0.18}, "agreement": "The slab's 4 methods with dispersion disagree on the sign, and span 0.31 eV, or 238% of r²SCAN+rVV10's value."}], "notes": ["HSE06-D3(BJ)'s values are less sure, since the program warned of the reaction's top and the products on the surface (gap may close, unstable filling)."], "states": [{"state": "the reaction's top", "energy_eV": 0.48, "lengths_Å": {"Mo154–O104": 2.08, "Cl155–Hf78": 3.03, "Mo154–Cl155": 3.38}, "height_of_its_Mo_above_the_undisturbed_layer's_highest_heavy_atom_Å": -0.5, "other_changes_among_the_surface's_own_bonds": "Hf55–O118 formed, and Hf55–O104 parted", "bonded_neighbours_Å": {"Hf78": "O51 2.04, O77 2.11, O65 2.12, O75 2.13, O53 2.17, O94 2.21, O80 2.51, Cl155 3.03", "O104": "C102 1.31, Mo154 2.08", "Mo154": "O104 2.08, Cl157 2.21, Cl159 2.27, Cl158 2.27, Cl156 2.30", "Cl155": "Hf78 3.03"}, "bader_charges_e": {"Hf78": 2.7, "O104": -1.22, "Mo154": 2.05, "Cl155": -0.7}, "moments_muB": {"cell": 1.0, "Mo154": 1.18, "O50": -0.17, "O41": -0.14}, "gap_eV": {"r²SCAN+rVV10": 0.01, "HSE06-D3(BJ)": 0.02}, "dipole_e_Å": 0.87}, {"state": "the products on the surface", "energy_eV": -0.13, "lengths_Å": {"Mo154–O104": 2.07, "Cl155–Hf78": 2.64, "Mo154–Cl155": 5.52}, "height_of_its_Mo_above_the_undisturbed_layer's_highest_heavy_atom_Å": 1.4, "other_changes_among_the_surface's_own_bonds": "Hf55–O118 formed, and Hf55–O104 parted", "bonded_neighbours_Å": {"Hf78": "O51 2.05, O77 2.11, O65 2.15, O75 2.16, O53 2.19, O94 2.21, O80 2.50, Cl155 2.64", "O104": "C102 1.28, Mo154 2.07", "Mo154": "O104 2.07, Cl157 2.25, Cl159 2.26, Cl158 2.26, Cl156 2.32", "Cl155": "Hf78 2.64"}, "bader_charges_e": {"Hf78": 2.7, "O104": -1.22, "Mo154": 2.0, "Cl155": -0.73}, "moments_muB": {"cell": 1.0, "Mo154": 1.39, "O50": -0.33, "O41": -0.28, "Cl156": 0.11}, "gap_eV": {"r²SCAN+rVV10": 0.01, "HSE06-D3(BJ)": 0.02}, "dipole_e_Å": 0.45}]}], "rates": {"celsius": [250, 400, 550], "gas_pressure_Pa": 10, "log10_collisions_with_a_site_per_second": [4.1, 4.1, 4.0], "the_whole_molecule": {"vibrations": "estimated", "entropy_of_adsorption_J_per_mol_K_at_400_C_and_1_bar": -163, "desorption": {"log10_prefactor_per_second_at_400_C": 16.4, "arrhenius_activation_energy_eV_at_400_C": {"r²SCAN+rVV10": 0.82, "rev-vdW-DF2": 0.69, "optB88-vdW": 0.96, "HSE06-D3(BJ)": 0.73}, "log10_rate_constant_per_second": {"r²SCAN+rVV10": [8.4, 10.2, 11.3], "rev-vdW-DF2": [9.7, 11.2, 12.1], "optB88-vdW": [7.0, 9.2, 10.4], "HSE06-D3(BJ)": [9.3, 10.9, 11.9], "spread": [2.7, 2.0, 1.7]}}, "log10_share_of_sites_taken_if_it_did_not_react": {"r²SCAN+rVV10": [-4.3, -6.2, -7.3], "rev-vdW-DF2": [-5.5, -7.1, -8.1], "optB88-vdW": [-2.9, -5.1, -6.4], "HSE06-D3(BJ)": [-5.1, -6.8, -7.8], "spread": [2.6, 2.0, 1.7]}}, "reactions": [{"equation": "MoCl₅ → MoCl₄* + Cl*"}, {"equation": "O–H* + MoCl₅ → O–MoCl₄* + HCl"}, {"equation": "[C₅H₇O₂]* + MoCl₅ → Cl* + [C₅H₇O₂]MoCl₄*, where the inhibitor's group is in square brackets", "note": "By r²SCAN+rVV10 at 250 °C its product mostly falls back, so its rate rests on the assumed further step, and would be higher if that is quicker.", "vibrations": "estimated", "over_its_transition_state_from_the_bound_molecule": {"log10_prefactor_per_second_at_400_C": 10.5, "log10_rate_constant_per_second": {"r²SCAN+rVV10": [-3.2, -0.1, 1.8], "rev-vdW-DF2": [-4.3, -1.0, 1.1], "optB88-vdW": [-3.4, -0.3, 1.7], "HSE06-D3(BJ)": [-3.8, -0.6, 1.4], "spread": [1.1, 0.9, 0.7]}}, "log10_rate_per_site_per_second_if_it_were_the_only_reaction": {"r²SCAN+rVV10": [-13.7, -13.8, -13.8], "rev-vdW-DF2": [-16.7, -16.1, -15.6], "optB88-vdW": [-13.8, -13.8, -13.8], "HSE06-D3(BJ)": [-13.7, -13.8, -13.8], "spread": [3.0, 2.3, 1.8]}}]}}, "on_the_layer_with_one_molecule_missing": {"the_layer_alone": {"room_above_the_roomiest_site_Å": 3.4, "gap_eV": {"r²SCAN+rVV10": 2.68, "HSE06-D3(BJ)": 3.71}, "band_edges_from_the_vacuum_eV": {"r²SCAN+rVV10": {"highest_filled": -4.54, "lowest_empty": -1.86}, "HSE06-D3(BJ)": {"highest_filled": -5.17, "lowest_empty": -1.46}}, "dipole_e_Å": 1.35}, "binding": {"value": {"quantity": "adsorption energy of the whole precursor, which is negative where it binds", "eV": {"r²SCAN+rVV10": -0.82, "HSE06-D3(BJ)": -0.75, "optB88-vdW": -0.97, "rev-vdW-DF2": -0.71}, "agreement": "The slab's 4 methods with dispersion agree on the sign, and span 0.26 eV, or 32% of r²SCAN+rVV10's value."}, "held_by": "hydrogen bonding of its Cl to the face's H", "shortest_distances_Å": {"its Cl to the face's H": 2.52}, "height_of_its_Mo_above_the_undisturbed_layer's_highest_heavy_atom_Å": 1.0, "bader_charge_of_the_bound_molecule_e": -0.4, "notes": ["HSE06-D3(BJ)'s values are less sure, since the program warned of the bound precursor (gap may close)."]}, "reactions": [{"sort": "scission of its Mo–Cl bond", "equation": "MoCl₅ → MoCl₄* + Cl*"}, {"sort": "exchange of its Cl with the face's O–H", "equation": "O–H* + MoCl₅ → O–MoCl₄* + HCl"}, {"sort": "an attack at the O that anchors the inhibitor, with a ligand going to the face's Hf", "equation": "[C₅H₇O₂]* + MoCl₅ → Cl* + [C₅H₇O₂]MoCl₄*", "outcome": "DFT converged a saddle, which in the learned potential leads from the whole precursor to the products. On the way in between the inhibitors, the potential found no hump that lay above both its own top of the reaction and a level 1.1 eV under the gas.", "doubts": ["Some of these results are doubtful; see the notes after them."], "values": [{"quantity": "energy of the saddle, from the layer and the gas apart", "eV": {"r²SCAN+rVV10": 0.19, "HSE06-D3(BJ)": 0.14, "optB88-vdW": 0.03, "rev-vdW-DF2": 0.31}, "agreement": "The slab's 4 methods with dispersion agree on the sign, and span 0.28 eV, or 147% of r²SCAN+rVV10's value."}, {"quantity": "barrier, from the bound precursor to the saddle", "eV": {"r²SCAN+rVV10": 1.01, "HSE06-D3(BJ)": 0.89, "optB88-vdW": 1.0, "rev-vdW-DF2": 1.03}, "agreement": "The slab's 4 methods with dispersion span 0.14 eV, or 14% of r²SCAN+rVV10's value."}, {"quantity": "reaction energy with all the products on the surface, from the layer and the gas apart", "eV": {"r²SCAN+rVV10": -0.33, "HSE06-D3(BJ)": -0.33, "optB88-vdW": -0.38, "rev-vdW-DF2": -0.12}, "agreement": "The slab's 4 methods with dispersion agree on the sign, and span 0.26 eV, or 79% of r²SCAN+rVV10's value."}], "notes": ["HSE06-D3(BJ)'s values are less sure, since the program warned of the reaction's top and the products on the surface (gap may close, unstable filling)."], "states": [{"state": "the reaction's top", "energy_eV": 0.19, "lengths_Å": {"Mo142–O106": 2.0, "Cl143–Hf79": 2.85, "Mo142–Cl143": 3.76}, "height_of_its_Mo_above_the_undisturbed_layer's_highest_heavy_atom_Å": 0.1, "other_changes_among_the_surface's_own_bonds": "Hf55–O106 and Hf74–O77 parted", "bonded_neighbours_Å": {"Hf79": "O51 2.05, O75 2.13, O65 2.13, O53 2.14, O78 2.14, O95 2.23, O81 2.52, Cl143 2.85", "O106": "C104 1.30, Mo142 2.00", "Mo142": "O106 2.00, Cl144 2.20, Cl146 2.26, Cl145 2.26, Cl147 2.32", "Cl143": "Hf79 2.85"}, "bader_charges_e": {"Hf79": 2.7, "O106": -1.16, "Mo142": 2.1, "Cl143": -0.75}, "moments_muB": {"cell": 1.45, "Mo142": 1.02}, "gap_eV": {"r²SCAN+rVV10": 0.01, "HSE06-D3(BJ)": 0.02}, "dipole_e_Å": 0.94}, {"state": "the products on the surface", "energy_eV": -0.33, "lengths_Å": {"Mo142–O106": 1.89, "Cl143–Hf79": 2.72, "Mo142–Cl143": 5.2}, "height_of_its_Mo_above_the_undisturbed_layer's_highest_heavy_atom_Å": 0.6, "other_changes_among_the_surface's_own_bonds": "Hf24–O81 and O51–Hf55 formed, and Hf55–O106 and Hf74–O95 parted", "bonded_neighbours_Å": {"Hf79": "O51 2.07, O75 2.08, O78 2.12, O65 2.15, O53 2.20, O95 2.21, O81 2.63, Cl143 2.72", "O106": "C104 1.34, Mo142 1.89", "Mo142": "O106 1.89, Cl145 2.22, Cl147 2.25, Cl146 2.34, Cl144 2.40", "Cl143": "Hf79 2.72"}, "bader_charges_e": {"Hf79": 2.7, "O106": -1.12, "Mo142": 2.08, "Cl143": -0.73}, "moments_muB": {"cell": 1.0, "Mo142": 1.16, "O50": -0.19, "O41": -0.16}, "gap_eV": {"r²SCAN+rVV10": 0.01, "HSE06-D3(BJ)": 0.01}, "dipole_e_Å": 0.7}], "notes_on_the_results": {"doubts": ["r²SCAN+rVV10 gives the reaction's top a fractional moment (1.45), as when it spreads a charge too widely."]}}], "rates": {"celsius": [250, 400, 550], "gas_pressure_Pa": 10, "log10_collisions_with_a_site_per_second": [4.1, 4.1, 4.0], "the_whole_molecule": {"vibrations": "estimated", "entropy_of_adsorption_J_per_mol_K_at_400_C_and_1_bar": -166, "desorption": {"log10_prefactor_per_second_at_400_C": 16.5, "arrhenius_activation_energy_eV_at_400_C": {"r²SCAN+rVV10": 0.68, "rev-vdW-DF2": 0.57, "optB88-vdW": 0.83, "HSE06-D3(BJ)": 0.6}, "log10_rate_constant_per_second": {"r²SCAN+rVV10": [10.0, 11.5, 12.4], "rev-vdW-DF2": [11.0, 12.3, 13.0], "optB88-vdW": [8.6, 10.4, 11.5], "HSE06-D3(BJ)": [10.7, 12.0, 12.8], "spread": [2.4, 1.9, 1.5]}}, "log10_share_of_sites_taken_if_it_did_not_react": {"r²SCAN+rVV10": [-5.8, -7.4, -8.3], "rev-vdW-DF2": [-6.9, -8.2, -9.0], "optB88-vdW": [-4.4, -6.3, -7.4], "HSE06-D3(BJ)": [-6.6, -7.9, -8.8], "spread": [2.5, 1.9, 1.6]}}, "reactions": [{"equation": "MoCl₅ → MoCl₄* + Cl*"}, {"equation": "O–H* + MoCl₅ → O–MoCl₄* + HCl"}, {"equation": "[C₅H₇O₂]* + MoCl₅ → Cl* + [C₅H₇O₂]MoCl₄*, where the inhibitor's group is in square brackets", "note": "By r²SCAN+rVV10 at 250 °C its product mostly falls back, so its rate rests on the assumed further step, and would be higher if that is quicker.", "vibrations": "estimated", "over_its_transition_state_from_the_bound_molecule": {"log10_prefactor_per_second_at_400_C": 12.0, "log10_rate_constant_per_second": {"r²SCAN+rVV10": [2.8, 4.9, 6.2], "rev-vdW-DF2": [2.7, 4.8, 6.1], "optB88-vdW": [3.0, 5.0, 6.3], "HSE06-D3(BJ)": [4.0, 5.8, 6.9], "spread": [1.3, 1.0, 0.8]}}, "log10_rate_per_site_per_second_if_it_were_the_only_reaction": {"r²SCAN+rVV10": [-11.8, -12.3, -12.6], "rev-vdW-DF2": [-13.8, -13.8, -13.8], "optB88-vdW": [-11.3, -11.9, -12.2], "HSE06-D3(BJ)": [-11.8, -12.3, -12.5], "spread": [2.5, 1.9, 1.6]}}]}}, "run_times": ["annealing of the layer with the learned potential PET-MAD and D3(BJ), 2 runs (141 to 153 atoms): 631 to 710 s each on 16 vCPUs (AMD EPYC).", "search for the precursor's poses on the layer with the learned potential PET-MAD and D3(BJ), 2 runs (147 to 159 atoms): 672 to 974 s each on 16 vCPUs (AMD EPYC).", "search for the precursor's reaction in the layer with the learned potential PET-MAD and D3(BJ), 9 runs (147 to 159 atoms): 2,059 to 4,304 s each on 16 vCPUs (AMD EPYC, Intel Xeon).", "r²SCAN+rVV10 relaxation of a molecule in the DFT code, with the learned potential PET-MAD choosing the steps, 2 runs (2 to 6 atoms): 15 to 104 s each on 8 vCPUs (AMD EPYC).", "r²SCAN+rVV10 single point of a molecule in the DFT code, with a search for lower electronic states, 2 runs (2 to 6 atoms): 16 to 59 s each on 8 vCPUs (AMD EPYC).", "r²SCAN+rVV10 relaxation, with the learned potential PET-MAD choosing the steps, 23 runs (141 to 159 atoms): 39 to 1,153 s each on 16 vCPUs (AMD EPYC, Intel Xeon).", "anneals by molecular dynamics, and relaxations with a learned potential, and not DFT, 10 runs (147 to 159 atoms): 111 to 171 s each on one shared H100.", "r²SCAN+rVV10 single point, with a search for lower electronic states, 20 runs (141 to 159 atoms): 129 to 627 s each on 16 vCPUs (AMD EPYC, Intel Xeon).", "r²SCAN+rVV10 held relaxation, with the learned potential PET-MAD choosing the steps, 4 runs (147 to 159 atoms): 435 to 1,216 s each on 16 vCPUs (AMD EPYC, Intel Xeon).", "r²SCAN+rVV10 search for a saddle in the DFT code, with the learned potential PET-MAD choosing the steps, 6 runs (147 to 159 atoms): 326 to 2,377 s each on 16 vCPUs (AMD EPYC, Intel Xeon).", "rev-vdW-DF2 single point, with a search for lower electronic states, 3 runs (141 to 159 atoms): 91 to 217 s each on 16 vCPUs (AMD EPYC).", "optB88-vdW single point, with a search for lower electronic states, 3 runs (141 to 159 atoms): 88 to 415 s each on 16 vCPUs (AMD EPYC, Intel Xeon).", "HSE06-D3(BJ) single point, with a search for lower electronic states, 2 runs (141 to 153 atoms): 24 to 25 s each on one H200.", "rev-vdW-DF2 single point of a molecule in the DFT code, with a search for lower electronic states, 2 runs (2 to 6 atoms): 15 to 35 s each on 8 vCPUs (AMD EPYC).", "optB88-vdW single point of a molecule in the DFT code, with a search for lower electronic states, 2 runs (2 to 6 atoms): 11 to 36 s each on 8 vCPUs (AMD EPYC).", "HSE06-D3(BJ) single point of a molecule in the DFT code, with a search for lower electronic states (6 atoms): 16 s on one H200.", "HSE06-D3(BJ) single point of a molecule in the DFT code, with a search for lower electronic states (2 atoms): 14 s on 8 vCPUs (AMD EPYC).", "rev-vdW-DF2 single points on 9 structures in the DFT code, with a search for lower electronic states (159 atoms): 1,658 s on 16 vCPUs (Intel Xeon).", "optB88-vdW single points on 9 structures in the DFT code, with a search for lower electronic states (159 atoms): 1,131 s on 16 vCPUs (AMD EPYC).", "HSE06-D3(BJ) single points on 9 structures in the DFT code, with a search for lower electronic states (159 atoms): 15,711 s on 16 vCPUs (Intel Xeon).", "rev-vdW-DF2 single points on 8 structures in the DFT code, with a search for lower electronic states (147 atoms): 1,121 s on 16 vCPUs (AMD EPYC).", "optB88-vdW single points on 8 structures in the DFT code, with a search for lower electronic states (147 atoms): 1,099 s on 16 vCPUs (AMD EPYC).", "HSE06-D3(BJ) single points on 8 structures in the DFT code, with a search for lower electronic states (147 atoms): 291 s on one H100.", "r²SCAN+rVV10 force constants by finite differences in the DFT code, 2 runs (141 to 147 atoms): 227 to 1,299 s each on 16 vCPUs (AMD EPYC).", "r²SCAN+rVV10 force constants by finite differences in the DFT code (6 atoms): 446 s on 8 vCPUs (AMD EPYC).", "search for the precursor's way in between the inhibitors with the learned potential PET-MAD and D3(BJ), 2 runs (159 atoms): 1,124 to 1,269 s each on 16 vCPUs (AMD EPYC).", "HSE06-D3(BJ) single point, with a search for lower electronic states (159 atoms): 3,521 s on 16 vCPUs (Intel Xeon)."]}